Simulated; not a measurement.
{"formula": "C12H12N2O2S2", "space_group": "P-1", "property": "spin–orbit splittings at the band edges", "method": {"name": "r²SCAN with spin–orbit coupling", "program": "dft", "known_error": "In our tests on 11 semiconductors with no atom heavier than tellurium, r²SCAN's split-off energies were typically 5% under the measured ones (in Carrier and Wei, arXiv:cond-mat/0403409), while its gaps are usually too narrow, and its spin splittings have had only one test against measurement (Sakano et al., arXiv:1205.3005)."}, "notes": ["The bands, and so the gap, were made self-consistent with spin–orbit coupling, with no atom moved.", "The crystal has an inversion, which with time reversal keeps every level twofold, so no band's spins are split.", "Coordinates of k are in the reciprocal axes of the conventional cell.", "The remaining notes are on the crystal's structure and ground state.", "In a crystal of molecules, the gap in r²SCAN+rVV10 was typically 35 to 45% narrower than by G₀W₀ in our tests."], "values": {"r²SCAN_gap_without_the_coupling_eV": 3.41, "r²SCAN_gap_with_the_coupling_eV": 3.41, "valence_top_at": "zone-boundary point k = (0.5, 0, 0)", "conduction_bottom_at": "zone-boundary point k = (−0.5, 0.5, 0.5)", "valence_spin_splitting_meV": 0, "valence_spin_splitting_coefficient_α_eV_Å": 0, "conduction_spin_splitting_meV": 0, "conduction_spin_splitting_coefficient_α_eV_Å": 0}, "structure": {"cell": {"a": 6.495, "b": 7.557, "c": 12.258, "alpha": 98.07, "beta": 97.32, "gamma": 97.29}, "sites": [["C", "2i", 0.0289, 0.0123, 0.1814], ["C", "2i", 0.0838, 0.2063, 0.466], ["C", "2i", 0.0989, 0.0843, 0.2933], ["C", "2i", 0.1719, 0.948, 0.1167], ["C", "2i", 0.1737, 0.3398, 0.6916], ["C", "2i", 0.2017, 0.4507, 0.1002], ["C", "2i", 0.3124, 0.0923, 0.337], ["C", "2i", 0.3152, 0.5192, 0.6965], ["C", "2i", 0.3094, 0.5037, 0.2214], ["C", "2i", 0.3833, 0.957, 0.161], ["C", "2i", 0.4741, 0.6399, 0.8888], ["C", "2i", 0.4567, 0.0307, 0.2716], ["H", "2i", 0.0499, 0.3666, 0.0924], ["H", "2i", 0.1342, 0.9912, 0.853], ["H", "2i", 0.0961, 0.3425, 0.7657], ["H", "2i", 0.1218, 0.8909, 0.03], ["H", "2i", 0.1881, 0.5686, 0.0593], ["H", "2i", 0.2246, 0.6309, 0.7076], ["H", "2i", 0.2331, 0.4272, 0.2787], ["H", "2i", 0.2616, 0.2255, 0.6893], ["H", "2i", 0.3173, 0.6483, 0.2509], ["H", "2i", 0.3819, 0.5242, 0.6193], ["H", "2i", 0.3785, 0.9556, 0.6943], ["H", "2i", 0.4897, 0.9067, 0.1069], ["O", "2i", 0.3251, 0.7067, 0.9177], ["O", "2i", 0.3409, 0.3466, 0.0436], ["N", "2i", 0.0249, 0.8503, 0.6319], ["N", "2i", 0.4845, 0.5446, 0.788], ["S", "2i", 0.0377, 0.7076, 0.4245], ["S", "2i", 0.3525, 0.1858, 0.4771]], "relaxed_in": "r²SCAN+rVV10", "starting_structure": "a measured one from the Crystallography Open Database"}, "ground_state": {"method": "r²SCAN+rVV10", "program": "dft", "energy_above_hull_meV_per_atom": 200, "magnetic_order": "none"}, "notes_on_the_results": {"notes": ["Without the coupling, neither edge is a threefold level that lies clear of the other bands, so no split-off energy is given.", "The remaining notes are on the crystal's structure and ground state.", "Its volume ends 7% smaller than in the measured structure from which it began. The calculation leaves out thermal and zero-point expansion."]}, "run_times": {"this_property": ["r²SCAN single point, 2 runs (60 atoms): 7 s (18 k-points) and 20 s (80 k-points) on 16 vCPUs (Intel Xeon).", "r²SCAN single point with band energies, 2 runs (60 atoms, 18 k-points): 28 s (bands at 44 k-points) and 40 s (bands at 104 k-points) on 16 vCPUs (Intel Xeon).", "r²SCAN+SOC single point with band energies (60 atoms, 18 k-points, with a search for the band edges over many further k-points): 29 s on 16 vCPUs (AMD EPYC).", "Together these used 33 vCPU-minutes."]}}